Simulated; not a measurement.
{"formula": "Cs2UCl6", "space_group": "P-3m1", "property": "phonon spectrum", "method": {"name": "harmonic phonons by finite displacements in r²SCAN+U", "program": "The DFT code for the forces and phonopy 4.13 for the interpolation, with our own scripts for the force constants and sums", "known_error": "In our tests of r²SCAN on magnetic insulators, mostly with a U, the highest optical frequency at Γ, without any longitudinal shift, was typically 1% from the measured one and at worst 35% (17 crystals), and the entropy, which lacks the spins' part, up to 22% too low (4)."}, "notes": ["The force constants are from frozen waves at 4 distinct wavevectors, on a superlattice that is at least 12 Å across.", "The LO–TO splitting is from Born charges and ε∞ found by perturbation theory with PBEsol+U, on the crystal as relaxed in PBEsol+U, with a U of 4 eV on uranium, so the longitudinal modes and the highest frequency are less sure than the rest.", "The sums over the modes are given whether or not the crystal survives to each temperature, and leave out anharmonicity, thermal expansion and the spins' part.", "An instability between the calculated wavevectors could be missed, as could a weak one to a uniform strain.", "The Debye temperature is that of a Debye spectrum with the same mean frequency, and can lie far from the usual one, which rests on the sound waves.", "The dispersion's lines are in the reciprocal axes of the conventional cell, and run from Γ up to the wave that doubles the primitive cell. A point with * is interpolated, which is least sure for the lowest branches, and can make a real mode imaginary. At ζ = 0 the longitudinal modes have their shift for that direction.", "The vibrations are calculated without spin–orbit coupling, which can shift them with such heavy atoms.", "The remaining notes are on the crystal's structure and ground state.", "The ground state's moments on uranium are the spins alone, without the orbital moments that spin–orbit coupling brings. The real moments on uranium, and their order, may be quite different, or they may vanish.", "In our tests on UO₂, CeO₂ and CeF₃, the gap in r²SCAN+U was about 1 to 3 eV too narrow (against the measured gaps in Chen and Kaltsoyannis, J. Phys. Chem. C 126, 11426, 2022; Lukens et al., Chemical Science, 2023; and Itoh et al., Journal of Luminescence, 2009).", "With spin–orbit coupling a gap in r²SCAN+U is usually too narrow, so it needn't be nearer the real one than the gap without.", "r²SCAN+U can choose the wrong magnetic order, or give one to a crystal that really has none."], "caution": "The crystal's structure or ground state is in some doubt; see the notes after the results.", "values": {"has_imaginary_modes": false, "highest_frequency_cm-1": 301, "optical_frequencies_at_gamma_cm-1": [38, 43, 45, 45, 47, 54, 54, 54, 54, 91, 94, 94, 97, 108, 108, 116, 116, 127, 220, 220, 255, 255, 264, 301], "frequencies_at_zone_boundary_cm-1": {"M": [24, 28, 37, 38, 41, 45, 49, 53, 55, 58, 64, 70, 86, 86, 97, 100, 109, 109, 118, 119, 124, 218, 244, 247, 256, 290, 298], "A": [26, 26, 42, 42, 43, 48, 49, 49, 52, 52, 52, 53, 78, 78, 85, 112, 112, 115, 116, 123, 123, 226, 226, 250, 250, 290, 300], "L": [32, 35, 37, 40, 44, 50, 51, 51, 52, 59, 66, 69, 70, 78, 94, 105, 107, 112, 115, 123, 127, 226, 249, 251, 258, 272, 297]}, "dispersion_cm-1": {"(ζ, 0, 0)": {"ζ = 0": [0, 0, 0, 38, 43, 45, 45, 47, 54, 54, 54, 69, 91, 94, 94, 97, 108, 116, 116, 119, 127, 220, 220, 255, 264, 289, 301], "ζ = 1/4*": [14, 18, 32, 41, 42, 43, 45, 45, 56, 57, 61, 66, 91, 92, 95, 96, 108, 114, 117, 119, 125, 219, 229, 256, 259, 289, 300], "ζ = 1/2": [24, 28, 37, 38, 41, 45, 49, 53, 55, 58, 64, 70, 86, 86, 97, 100, 109, 109, 118, 119, 124, 218, 244, 247, 256, 290, 298]}, "(ζ, ζ, 0)": {"ζ = 0": [0, 0, 0, 38, 43, 45, 45, 47, 54, 54, 54, 69, 91, 94, 94, 97, 108, 116, 116, 119, 127, 220, 220, 255, 264, 289, 301], "ζ = 1/3*": [25, 37, 37, 38, 40, 40, 55, 55, 57, 58, 64, 64, 88, 91, 91, 101, 108, 108, 119, 119, 123, 227, 227, 246, 278, 278, 297], "ζ = 1/2": [24, 28, 37, 38, 41, 45, 49, 53, 55, 58, 64, 70, 86, 86, 97, 100, 109, 109, 118, 119, 124, 218, 244, 247, 256, 290, 298]}, "(0, 0, ζ)": {"ζ = 0": [0, 0, 0, 38, 43, 45, 45, 54, 54, 54, 54, 58, 91, 94, 94, 108, 108, 109, 116, 116, 127, 220, 220, 255, 255, 293, 301], "ζ = 1/4*": [16, 16, 30, 43, 43, 43, 45, 50, 50, 54, 54, 57, 86, 86, 88, 110, 110, 110, 120, 120, 123, 222, 222, 253, 253, 291, 301], "ζ = 1/2": [26, 26, 42, 42, 43, 48, 49, 49, 52, 52, 52, 53, 78, 78, 85, 112, 112, 115, 116, 123, 123, 226, 226, 250, 250, 290, 300]}}, "density_of_states": {"bin_width_cm-1": 20, "percent_of_modes": [1, 12, 26, 8, 11, 14, 6, 0, 0, 0, 0, 6, 6, 4, 5, 1]}, "mean_frequency_cm-1": 113, "mean_frequency_by_element_cm-1": {"Cs": 45, "U": 101, "Cl": 138}, "debye_temperature_of_the_mean_frequency_K": 217, "widest_gap_cm-1": 91, "branch_groups": [{"branches": 21, "range_cm-1": [0, 127], "kinetic_energy_percent": {"Cl": 60, "Cs": 29, "U": 11}}, {"branches": 6, "range_cm-1": [218, 301], "kinetic_energy_percent": {"Cl": 89, "U": 11}}], "zero_point_energy_meV_per_atom": 21.0, "vibrational_free_energy_meV_per_atom": {"50 K": 19, "100 K": 10, "200 K": -22, "298 K": -65, "600 K": -242, "1000 K": -537}, "vibrational_entropy_J_per_K_mol_atoms": {"50 K": 11.1, "100 K": 22.7, "200 K": 37.6, "298 K": 47.1, "600 K": 64.1, "1000 K": 76.8}, "isochoric_heat_capacity_J_per_K_mol_atoms": {"50 K": 13.8, "100 K": 19.5, "200 K": 23.1, "298 K": 24.0, "600 K": 24.7, "1000 K": 24.9}, "isochoric_specific_heat_at_298_K_J_per_g_K": 0.302, "mean_on_site_force_constant_N_per_m": {"Cs": 17, "U": 255, "Cl": 54}, "rms_displacement_along_one_axis_at_298_K_Å": {"Cs": 0.188, "U": 0.14, "Cl": 0.193}, "rms_displacement_along_one_axis_at_0_K_Å": {"Cs": 0.055, "U": 0.038, "Cl": 0.072}, "rms_displacement_by_axis_at_298_K_Å": {"Cs": {"c": 0.197, "perpendicular to c": 0.184}, "U": {"c": 0.156, "perpendicular to c": 0.131}, "Cl": {"c": 0.197, "perpendicular to c": 0.19}}}, "measured": ["Measured: highest zone-centre phonon 311 cm⁻¹ (single crystal, Raman)."], "structure": {"cell": {"a": 7.533, "c": 6.126}, "sites": [["Cs", "2d", "1/3", "2/3", 0.2669], ["U", "1a", 0, 0, 0], ["Cl", "6i", 0.1673, 0.8327, 0.7597]], "relaxed_in": "r²SCAN+U (U = 1 eV on uranium)", "starting_structure": "a measured one from the Crystallography Open Database"}, "ground_state": {"method": "r²SCAN+U", "program": "dft", "energy_above_hull_meV_per_atom": 0, "magnetic_order": "ferromagnetic", "kind_of_order_is_decided_in_this_method": false}, "notes_on_the_results": {"notes": ["The optical frequencies at Γ are without the shift of the longitudinal modes, which takes none above the highest.", "The zone's boundary is listed only where a wave doubles the cell. The softest mode there has 50% of its kinetic energy on U, 39% on Cl and 11% on Cs, and moves the atoms mostly along c.", "The forces are those of its calculated ferromagnetic order at 0 K.", "The remaining notes are on the crystal's structure and ground state.", "The magnetic order is undecided, since the lowest states are too close to rank with confidence.", "The gap depends on the order: in r²SCAN+U and on the same k-points, another state, with opposed spins and no net moment, has a gap that is 0.09 eV wider."]}, "run_times": {"this_property": ["r²SCAN+U single point (9 atoms, 96 k-points, spin-polarised): 40 s on 4 vCPUs (AMD EPYC).", "r²SCAN+U single point, 31 runs (spin-polarised): from 38 s (9 atoms, 96 k-points) to 3.3 min (18 atoms, 48 k-points) on 16 vCPUs (AMD EPYC), summing to 70 min.", "PBEsol+U single point, 5 runs (9 atoms, spin-polarised): from 4 s (3×3×3 k-mesh, light settings) to 13 s (150 k-points) on 4 vCPUs (AMD EPYC), summing to 45 s.", "PBEsol+U search for the lowest filling of the orbitals, 2 runs (9 atoms, 9 k-points, spin-polarised, light settings): 3 to 14 s each on 4 vCPUs (AMD EPYC).", "PBEsol+U relaxation (9 atoms, 36 k-points, spin-polarised, 5 steps): 38 s on 4 vCPUs (AMD EPYC).", "PBEsol+U single point with band energies (9 atoms, 150 k-points, bands at 55 k-points, spin-polarised): 15 s on 16 vCPUs (AMD EPYC).", "PBEsol+U single point with band energies (9 atoms, 150 k-points, bands at 50 k-points, spin-polarised): 21 s on 4 vCPUs (AMD EPYC).", "PBEsol+U DFPT permittivity and Born charges with their ground state (9 atoms, 36 k-points, 4×4×4 k-mesh for the field's response in a reduced basis, 8×8×8 k-mesh for the sum of the electric susceptibility, spin-polarised): 85 s on 16 vCPUs (AMD EPYC).", "phonopy, phonon spectrum and thermal properties from given force constants (9 atoms): 3 s on 4 vCPUs (AMD EPYC).", "phonopy, phonon density of states from given force constants (9 atoms): 3 s on 4 vCPUs (AMD EPYC).", "phonopy, phonon dispersion from given force constants (9 atoms): 2 s on 4 vCPUs (AMD EPYC).", "Together these used 19 vCPU-hours."]}}